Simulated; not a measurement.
{"material": "amorphous As₂Se₃", "defect": "holes trapped by the film itself, singly and as a closed-shell pair", "method": "These results are calculated by density functional theory, in the hybrid HSE06 unless a key names another functional. The film is modelled by 6 periodic cells, with no surface, which were chosen from 10 for a low energy and a wide gap. First a learned NEP potential quenched them from the melt at about 0.5 K/ps under 0.3 GPa, and the learned PET-MAD-S 1.6 annealed those. r²SCAN then aged each by keeping whichever of over 100 local disturbances lowered it, and r²SCAN+rVV10 relaxed it to zero stress. Plain r²SCAN then relaxed its atoms once more. Each site is one cell, with the deepest trap that was found in it at each charge. A pair can lie elsewhere than a single carrier, or switch several bonds, so U needn't be one trap's. A plane-wave PAW code relaxed each charge at fixed volume and spin, first in r²SCAN (500 eV) from distorted starts and from the neighbouring charges' structures, and then in HSE06 (450 eV) from the best of those, at Γ. Spin–orbit coupling and zero-point motion are left out. Charged cells have Kumagai and Oba's correction, and vertical levels that of Gake et al., both in our own code, with the film's dielectric constants from perturbation theory in r²SCAN, at Γ in one to three of its cells.", "known_error": "The cell's size and the search weren't tested for this film. In oxides and nitrides each moved a site's level in HSE06 by about 0.2 eV, which is as large as many of these depths. A pair of carriers is seldom located here, and counts as trapped even where it isn't located.", "check_against_measurements": "Only one quantity was checked in a chalcogenide glass. In As₂Se₃, HSE06's U of a trapped electron or hole averaged −0.39 eV, with a standard deviation of 0.31 over 12 values, against −0.72 for native defects from photoconductivity. That has the right sign, but misses our bar of 0.3 eV, and the measured defects needn't be these.", "definitions": "A level is the Fermi level at which two relaxed charges are equal in energy, whatever barrier lies between them. A vertical level keeps the atoms of its first charge, and has no attraction between electron and hole. Each method's edges are its own highest filled and lowest empty levels of the same cell with nothing added. They can be tail states, and they and the film's own traps can lie on the miscoordinated atoms that a fast quench leaves. U is the level at which a charge gains an electron less that at which it loses one. A carrier counts as spread if under about half of it lies in a sphere of 15 atoms' volume. So small a cell can't hold a shallow, hydrogen-like state. A state with no unpaired electron is spin-restricted. Each method has its own state of each charge, which is the lowest that it found, except that one with a spread carrier has to be 0.7 eV lower to count. Charges that weren't tried can be lower, as the film itself can trap further carriers. A bond is any contact within 0.45 Å of the covalent radii's sum that no third atom bridges at over 80°. An atom's spin or share is that in its Voronoi cell.", "charges_tried": ["+2", "+1", "0"], "site": "2 of 6", "the_host_cells_atoms_by_number_of_bonds_in_r2scan": {"As": {"3": 42}, "Se": {"1": 1, "2": 61, "3": 1}}, "structure_before_relaxing_made_from_the_r2scan_host": {"lattice_angstrom": [[14.494, 0.068, 0.396], [0.068, 14.568, -0.513], [0.396, -0.513, 14.357]], "positions_angstrom": {"As1": [10.93, 11.63, 4.91], "As2": [13.83, 12.58, 3.78], "As3": [9.89, 5.62, 12.54], "As4": [3.4, 8.09, 2.64], "As5": [13.39, 6.91, 12.95], "As6": [8.78, 8.58, 1.33], "As7": [7.02, 12.93, 2.27], "As8": [2.22, 3.72, 3.93], "As9": [0.96, 13.89, 0.53], "As10": [8.11, 2.47, 8.15], "As11": [9.79, 10.97, 14.09], "As12": [0.9, 1.57, 13.09], "As13": [2.19, -0.09, 3.97], "As14": [6.58, 0.12, 13.98], "As15": [11.24, 2.15, 5.23], "As16": [5.54, 10.99, 9.55], "As17": [12.15, 12.03, 8.36], "As18": [8.19, 7.45, 4.73], "As19": [6.53, 0.18, 5.63], "As20": [7.79, 8.95, 8.49], "As21": [2.76, 6.86, 11.65], "As22": [13.9, 10.28, 12.9], "As23": [6.0, 11.96, 7.21], "As24": [8.99, 2.41, 2.54], "As25": [1.74, 11.68, 5.5], "As26": [13.85, 2.22, 7.41], "As27": [12.07, 8.32, 8.95], "As28": [14.55, 5.95, 1.38], "As29": [2.04, 4.47, 6.94], "As30": [13.28, 13.2, 11.32], "As31": [4.97, 4.11, 2.07], "As32": [10.09, 5.33, 9.08], "As33": [5.47, 10.43, 3.66], "As34": [9.59, 1.96, 13.09], "As35": [11.88, 3.47, 0.46], "As36": [6.01, 7.52, 12.16], "As37": [4.04, 13.58, 11.68], "As38": [5.71, 0.17, 9.77], "As39": [2.35, 12.79, 8.64], "As40": [0.74, 3.12, 10.23], "As41": [0.86, 7.22, 8.7], "As42": [9.81, 4.76, 2.88], "Se43": [0.17, 6.51, 3.31], "Se44": [13.04, 1.54, 12.99], "Se45": [9.16, 6.95, 10.68], "Se46": [8.12, 4.86, 7.8], "Se47": [13.84, 3.64, 1.83], "Se48": [4.46, 5.53, 0.23], "Se49": [12.86, 12.36, 13.55], "Se50": [14.12, 11.01, 10.6], "Se51": [3.93, 8.42, 13.07], "Se52": [11.25, 4.5, 4.78], "Se53": [2.15, 8.66, 10.13], "Se54": [8.8, 3.67, 11.61], "Se55": [7.56, 13.74, 7.9], "Se56": [7.6, 10.36, 6.49], "Se57": [1.93, 12.74, 12.63], "Se58": [11.95, 8.82, 12.65], "Se59": [1.31, 3.89, 12.45], "Se60": [1.05, 8.61, 2.73], "Se61": [12.46, 7.03, 0.9], "Se62": [7.85, 3.28, 0.55], "Se63": [12.17, 5.19, 11.78], "Se64": [5.92, 2.49, 9.13], "Se65": [5.86, 12.48, 12.84], "Se66": [4.18, 8.81, 4.87], "Se67": [7.93, 9.45, 14.04], "Se68": [4.81, 5.79, 10.96], "Se69": [6.83, 8.41, 2.89], "Se70": [11.56, 13.19, 3.15], "Se71": [13.1, 10.53, 4.78], "Se72": [2.73, 3.33, 1.57], "Se73": [10.27, 7.87, 3.83], "Se74": [13.64, 1.66, 5.08], "Se75": [4.16, 5.12, 4.18], "Se76": [0.34, 11.67, 1.35], "Se77": [6.46, 6.69, -0.35], "Se78": [1.54, 0.89, 10.85], "Se79": [3.31, 1.78, 4.98], "Se80": [8.2, 0.23, 12.16], "Se81": [3.23, 14.13, 1.29], "Se82": [11.47, 2.4, 7.66], "Se83": [7.84, 10.68, 10.15], "Se84": [2.68, 4.05, 9.26], "Se85": [7.67, 5.19, 3.87], "Se86": [10.96, 6.81, 7.41], "Se87": [5.4, 8.7, 8.89], "Se88": [14.09, 8.77, 7.71], "Se89": [3.8, -0.08, 8.29], "Se90": [4.55, 1.18, 13.01], "Se91": [0.75, 13.4, 6.94], "Se92": [11.13, 13.2, 10.19], "Se93": [7.74, 2.25, 5.77], "Se94": [8.55, 13.63, 0.56], "Se95": [10.75, 10.08, 7.99], "Se96": [4.03, 10.27, 1.76], "Se97": [14.15, 4.62, 7.38], "Se98": [8.2, 13.08, 4.36], "Se99": [2.48, 6.81, 6.97], "Se100": [11.18, 13.35, 6.62], "Se101": [10.08, 10.48, 1.86], "Se102": [3.63, 12.93, 4.66], "Se103": [2.9, 10.74, 7.39], "Se104": [11.06, 1.57, 1.67], "Se105": [5.94, 0.49, 3.21]}}, "gap_in_hse06_ev": 1.99, "gap_in_r2scan_ev": 1.46, "levels": [{"charges": "+2/+1", "above_valence_edge_in_hse06_ev": 0.66, "below_conduction_edge_in_hse06_ev": 1.33, "above_valence_edge_in_r2scan_ev": 0.24}, {"charges": "+1/0", "above_valence_edge_in_hse06_ev": 0.19, "below_conduction_edge_in_hse06_ev": 1.8, "above_valence_edge_in_r2scan_ev": -0.01}, {"charges": "+2/0", "above_valence_edge_in_hse06_ev": 0.42, "below_conduction_edge_in_hse06_ev": 1.56, "above_valence_edge_in_r2scan_ev": 0.11}], "vertical_levels": [{"from_charge": "+2", "to_charge": "+1", "above_valence_edge_in_hse06_ev": 1.39, "below_conduction_edge_in_hse06_ev": 0.6}, {"from_charge": "+1", "to_charge": "+2", "above_valence_edge_in_hse06_ev": -0.14, "below_conduction_edge_in_hse06_ev": 2.13, "notes_on_hse06": ["Here it lies within the valence band."]}, {"from_charge": "+1", "to_charge": "0", "above_valence_edge_in_hse06_ev": 0.71, "below_conduction_edge_in_hse06_ev": 1.27}], "u_by_charge_in_hse06_ev": {"+1": -0.47}, "states_in_hse06": [{"charge": "+2", "unpaired_electrons": 0, "carriers": "paired, and not located", "lowest_of_the_charges_tried_at_fermi_levels": "below 0.42 eV", "correction_included_in_hse06_ev": 0.44, "other_minima": [{"uncorrected_energy_over_this_in_hse06_ev": 0.65, "unpaired_electrons": 0}], "unpaired_electrons_tried_in_either_method": [0], "starts": {"HSE06": 3, "r²SCAN": 24}, "largest_force_ev_per_angstrom": 0.022, "relaxed_positions_of_atoms_that_moved_over_0.15_angstrom": {"As1": [11.18, 11.58, 4.91], "As2": [13.96, 12.76, 3.65], "As4": [3.33, 7.99, 2.87], "As5": [13.33, 6.86, 13.16], "As6": [8.29, 8.57, 1.26], "As7": [6.99, 13.43, 2.38], "As8": [2.32, 3.48, 4.04], "As9": [1.39, 13.9, 0.55], "As10": [8.29, 2.62, 8.5], "As11": [9.47, 10.85, 14.23], "As12": [0.74, 1.61, 13.22], "As13": [2.62, -0.2, 3.9], "As14": [6.44, 0.25, 13.79], "As17": [12.29, 12.15, 8.32], "As18": [7.91, 7.31, 4.83], "As19": [6.96, 0.15, 6.03], "As20": [7.98, 9.08, 8.52], "As24": [8.74, 2.59, 2.36], "As25": [2.1, 11.62, 5.43], "As27": [12.2, 8.45, 8.97], "As28": [14.37, 5.75, 1.54], "As29": [2.07, 4.29, 7.09], "As31": [4.73, 4.19, 1.94], "As32": [10.23, 5.46, 9.15], "As34": [9.48, 2.14, 13.01], "As35": [11.63, 3.41, 0.48], "As37": [3.93, 13.58, 11.5], "As39": [2.31, 12.95, 8.54], "As42": [9.9, 5.13, 3.17], "Se43": [0.08, 6.31, 3.45], "Se44": [12.9, 1.51, 13.06], "Se45": [9.32, 7.11, 10.67], "Se46": [8.21, 4.94, 7.95], "Se47": [13.52, 3.49, 1.95], "Se48": [4.15, 5.82, 0.3], "Se49": [12.64, 12.26, 13.53], "Se51": [4.06, 8.54, 12.87], "Se52": [11.24, 4.53, 5.05], "Se53": [2.26, 8.61, 10.01], "Se54": [8.7, 3.9, 11.58], "Se55": [7.57, 13.75, 7.74], "Se58": [11.92, 8.75, 12.79], "Se59": [1.17, 3.91, 12.57], "Se60": [0.98, 8.38, 2.84], "Se61": [12.36, 6.98, 1.1], "Se62": [7.68, 3.47, 0.39], "Se63": [12.12, 5.16, 11.98], "Se65": [5.83, 12.6, 12.62], "Se66": [4.07, 8.97, 5.03], "Se67": [7.38, 9.66, 14.38], "Se69": [6.57, 8.23, 2.99], "Se70": [11.64, 13.05, 3.05], "Se71": [13.44, 10.73, 4.81], "Se72": [2.53, 3.29, 1.62], "Se73": [10.05, 7.51, 3.81], "Se76": [0.49, 11.79, 1.27], "Se77": [6.28, 6.68, -0.27], "Se78": [1.39, 0.91, 10.99], "Se79": [3.8, 1.7, 4.73], "Se80": [8.15, 0.37, 12.07], "Se81": [3.68, 13.83, 1.27], "Se83": [8.0, 10.91, 10.06], "Se84": [2.66, 4.04, 9.44], "Se85": [7.66, 5.05, 4.04], "Se86": [11.07, 6.94, 7.47], "Se87": [5.61, 8.76, 8.96], "Se89": [3.8, 0.09, 8.26], "Se90": [4.44, 1.21, 12.74], "Se91": [0.96, 13.43, 6.61], "Se92": [11.2, 13.3, 10.1], "Se93": [8.24, 2.16, 6.13], "Se95": [10.93, 10.19, 7.94], "Se96": [3.77, 10.16, 1.87], "Se97": [14.19, 4.47, 7.54], "Se98": [8.4, 13.12, 4.33], "Se99": [2.48, 6.63, 6.94], "Se101": [9.75, 10.37, 1.96], "Se102": [4.04, 12.9, 4.69], "Se103": [3.02, 10.85, 7.5], "Se104": [10.62, 1.42, 1.46], "Se105": [6.81, 1.26, 3.07]}}, {"charge": "+1", "unpaired_electrons": 1, "carriers": "bound", "correction_included_in_hse06_ev": 0.1, "atoms_with_most_spin": [{"atom": "As24", "spin": 0.28, "bonds": "Se at 2.38, Se at 2.40, As at 2.65 Å"}, {"atom": "Se73", "spin": 0.22, "bonds": "As at 2.35, As at 2.66 Å"}, {"atom": "Se105", "spin": 0.15, "bonds": "As at 2.40, As at 2.52 Å"}], "other_minima": [{"uncorrected_energy_over_this_in_hse06_ev": 0.1, "unpaired_electrons": 1}], "unpaired_electrons_tried_in_either_method": [1], "starts": {"HSE06": 7, "r²SCAN": 11}, "largest_force_ev_per_angstrom": 0.031, "relaxed_positions_of_atoms_that_moved_over_0.15_angstrom": {"As1": [11.12, 11.55, 4.92], "As2": [13.93, 12.69, 3.72], "As6": [8.51, 8.58, 1.21], "As9": [1.28, 13.93, 0.56], "As13": [2.48, -0.08, 3.91], "As18": [8.0, 7.4, 4.72], "As19": [6.74, 0.15, 5.66], "As24": [8.87, 2.53, 2.5], "As25": [1.95, 11.72, 5.42], "As26": [13.78, 2.09, 7.35], "As29": [2.0, 4.33, 7.0], "As31": [4.8, 4.14, 2.0], "As42": [9.76, 4.96, 3.03], "Se47": [13.69, 3.63, 1.8], "Se48": [4.32, 5.58, 0.19], "Se51": [4.01, 8.46, 12.94], "Se62": [7.71, 3.33, 0.56], "Se65": [5.84, 12.54, 12.69], "Se67": [7.69, 9.57, 14.12], "Se71": [13.36, 10.63, 4.8], "Se73": [10.12, 7.51, 3.71], "Se75": [4.01, 5.2, 4.08], "Se76": [0.48, 11.78, 1.32], "Se79": [3.57, 1.83, 4.85], "Se81": [3.57, 14.01, 1.29], "Se82": [11.41, 2.31, 7.55], "Se85": [7.56, 5.15, 3.96], "Se91": [0.88, 13.42, 6.77], "Se92": [11.24, 13.26, 10.11], "Se93": [7.96, 2.18, 5.87], "Se97": [14.12, 4.47, 7.48], "Se98": [8.33, 13.0, 4.38], "Se99": [2.4, 6.67, 6.91], "Se101": [9.93, 10.38, 1.87], "Se102": [3.89, 12.99, 4.69], "Se104": [10.88, 1.59, 1.64], "Se105": [6.35, 0.65, 3.21]}}, {"charge": "0", "unpaired_electrons": 0, "lowest_of_the_charges_tried_at_fermi_levels": "above 0.42 eV", "unpaired_electrons_tried_in_either_method": [0], "starts": {"HSE06": 2, "r²SCAN": 5}, "largest_force_ev_per_angstrom": 0.044, "relaxed_positions_of_atoms_that_moved_over_0.15_angstrom": {"As7": [7.15, 12.81, 2.34], "As34": [9.54, 2.09, 13.18], "Se71": [13.24, 10.57, 4.8], "Se79": [3.47, 1.84, 4.84], "Se82": [11.34, 2.41, 7.54], "Se98": [8.37, 13.1, 4.39], "Se105": [6.02, 0.36, 3.25]}}], "converged_relaxations_on_16_vcpus": {"HSE06": {"count": 12, "median_seconds": 699, "longest_seconds": 1276}, "r²SCAN": {"count": 40, "median_seconds": 90, "longest_seconds": 188}}}